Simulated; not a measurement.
{"formula": "NaTlCaBr4", "space_group": "Imma", "property": "effective masses", "method": {"name": "r²SCAN+rVV10 without spin–orbit coupling or phonons, as the bare bands' conductivity masses, averaged over each edge's carriers at 300 K", "program": "The DFT code and BoltzTraP2 26.3.1", "known_error": "Without spin–orbit coupling, masses in compounds of Tl, Pb, Bi, Po or At can be far off, and in our tests on two lead chalcogenides were about four times the measured ones or more."}, "notes": ["A carrier's mass is the harmonic mean over directions.", "The distance to the next band is the least at one k-point, among the states within 0.1 eV of the edge.", "Spin–orbit coupling on its heavy atoms can change the masses markedly.", "Coordinates of k are in the reciprocal axes of the conventional cell.", "The remaining notes are on the crystal's structure and ground state.", "Without spin–orbit coupling, the gap in r²SCAN+rVV10 of a halide of Tl or Pb is typically about 10% too narrow.", "With spin–orbit coupling a gap in r²SCAN+rVV10 is usually too narrow, so it needn't be nearer the real one than the gap without."], "caution": "Some of these results are doubtful; see the notes after them.", "values": {"electron_mass_mₑ": 0.82, "electron_masses_by_direction_mₑ": {"along c": 0.59, "along a": 0.72, "along b": 1.8}, "electron_density_of_states_mass_mₑ": 1.6, "effective_density_of_conduction_states_at_300_K_per_cm3": 5e+19, "conduction_bottom_at": "near k = (0, 0, 0.33)", "distance_to_the_next_conduction_band_eV": 0.11, "hole_mass_mₑ": 1.4, "hole_masses_by_direction_mₑ": {"along a": 0.9, "along b": 0.98, "along c": 43}, "hole_density_of_states_mass_mₑ": 5.6, "effective_density_of_valence_states_at_300_K_per_cm3": 3.3e+20, "valence_top_at": "zone-boundary point k = (0.5, 0.5, 0.5)", "distance_to_the_next_valence_band_eV": 0.0}, "structure": {"cell": {"a": 8.833, "b": 10.134, "c": 10.429}, "sites": [["Na", "4a", 0, 0, 0], ["Tl", "4e", 0, 0.25, 0.6934], ["Ca", "4c", 0.25, 0.25, 0.25], ["Br", "8h", 0, 0.0637, 0.2718], ["Br", "8i", 0.2067, 0.25, -0.0216]], "relaxed_in": "r²SCAN+rVV10", "starting_structure": "a calculated one from the Alexandria database"}, "ground_state": {"method": "r²SCAN+rVV10", "program": "dft", "energy_above_hull_meV_per_atom": 61, "magnetic_order": "none"}, "notes_on_the_results": {"notes": ["HSE06 puts the conduction bottom at zone-boundary point k = (0, 0.5, 0.5), so the electrons' masses may differ from these.", "The remaining notes are on the crystal's structure and ground state.", "The crystal's relaxation moved far from the starting structure."]}, "run_times": {"this_property": ["r²SCAN+rVV10 single point with band energies, 6 runs (14 atoms, 3×3×3 k-mesh): from 14 s (bands at 25 k-points) to 69 s (bands at 320 k-points) on 16 vCPUs (Intel Xeon), summing to 2.8 min.", "r²SCAN+rVV10 single point with band energies (14 atoms, 3×3×3 k-mesh, bands at 2 k-points): 13 s on 4 vCPUs (Intel Xeon).", "BoltzTraP2, band interpolation and Boltzmann transport (14 atoms, 6 bands, 539 irreducible k-points): 14 s on 4 vCPUs (AMD EPYC).", "Together these used 47 vCPU-minutes."]}}